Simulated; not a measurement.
{"formula": "Pd2HfIn", "space_group": "Fm-3m", "property": "formation and cohesive energy", "units": {"formation energy": "eV per atom", "cohesive energy": "eV per atom"}, "notes": ["These energies are for 0 K, without zero-point motion, and without spin–orbit coupling unless their method names it.", "The starting structure is a calculated one from the Materials Cloud three-dimensional crystals database, as copied in the data set Massive Atomic Diversity, with 4 atoms in the primitive cell.", "Each ground state has the lowest of a few collinear magnetic orders, which needn't be the real crystal's.", "A method without structure_from relaxed the crystal itself. Its time sums all of its runs on this crystal, with any search of magnetic orders. A method with structure_from starts from that ground state, whose runs its time leaves out, and so does one with relaxed_again_from, which then relaxes the crystal by its own method. Runs on elements and free atoms, which many crystals share, are mostly left out too. Machines differ, so like runs' times can differ severalfold. K-points are counted before symmetry."], "notes_on_several_methods": [{"methods": ["r²SCAN in our DFT code", "r²SCAN in VASP 6.6.1", "r²SCAN+rVV10", "r²SCAN+rVV10, corrected for spin–orbit coupling", "r²SCAN, corrected for spin–orbit coupling"], "note": "In tests, the formation energies of hafnium's oxides and nitrides differed by up to 0.07 eV per atom between programs that used the same functional."}], "calculated": {"learned potentials": [{"method": "MACE-MPA-0 (a learned potential that was trained on PBE), at its own relaxed structure and not DFT's", "program": "UPET 0.3.1; MACE 0.3.16; ASE 3.30", "values": {"formation energy": -0.697}, "vCPU_hours": 0.69, "longest_run": "The learned potentials MACE-MPA-0, PET-MAD, PET-OMat and PET-OMATPES, relaxation in each (40 atoms): 52 s on 4 vCPUs (AMD EPYC)", "time_is_shared_with": ["PET-MAD", "PET-OMATPES", "PET-OMat"]}, {"method": "PET-MAD (a learned potential that was trained on r²SCAN), at its own relaxed structure and not DFT's", "program": "UPET 0.3.1; MACE 0.3.16; ASE 3.30", "values": {"formation energy": -0.728}, "vCPU_hours": 0.69, "longest_run": "The learned potentials MACE-MPA-0, PET-MAD, PET-OMat and PET-OMATPES, relaxation in each (40 atoms): 52 s on 4 vCPUs (AMD EPYC)", "time_is_shared_with": ["PET-OMATPES", "PET-OMat", "MACE-MPA-0"]}, {"method": "PET-OMat (a learned potential that was trained on PBE), at its own relaxed structure and not DFT's", "program": "UPET 0.3.1; MACE 0.3.16; ASE 3.30", "values": {"formation energy": -0.68}, "vCPU_hours": 0.69, "longest_run": "The learned potentials MACE-MPA-0, PET-MAD, PET-OMat and PET-OMATPES, relaxation in each (40 atoms): 52 s on 4 vCPUs (AMD EPYC)", "time_is_shared_with": ["PET-MAD", "PET-OMATPES", "MACE-MPA-0"]}, {"method": "PET-OMATPES (a learned potential that was trained on r²SCAN), at its own relaxed structure and not DFT's", "program": "UPET 0.3.1; MACE 0.3.16; ASE 3.30", "values": {"formation energy": -0.739}, "vCPU_hours": 0.69, "longest_run": "The learned potentials MACE-MPA-0, PET-MAD, PET-OMat and PET-OMATPES, relaxation in each (40 atoms): 52 s on 4 vCPUs (AMD EPYC)", "time_is_shared_with": ["PET-MAD", "PET-OMat", "MACE-MPA-0"]}], "the local density approximation": [{"method": "LDA", "program": "our DFT code", "notes": ["Its PAW files were made for PBE, and in tests two programs' LDA formation energies typically differed by 0.01 eV per atom, and by 0.02 in oxides."], "values": {"formation energy": -0.731}, "magnetic_order": "none", "vCPU_hours": 0.058, "longest_run": "Our DFT code, LDA relaxation (4 atoms, 15×15×15 k-mesh, 4 steps): 9 s on 4 vCPUs (AMD EPYC)"}], "GGAs": [{"method": "AM05", "program": "VASP 6.6.1", "values": {"formation energy": -0.721}, "magnetic_order": "none"}, {"method": "BLYP", "program": "our DFT code", "values": {"formation energy": -0.606}, "magnetic_order": "none", "vCPU_hours": 0.062, "longest_run": "Our DFT code, BLYP relaxation (4 atoms, 14×14×14 k-mesh, 3 steps): 8 s on 4 vCPUs (AMD EPYC)", "notes_on_the_results": {"notes": ["Its formation energy is from fcc Pd (space group Fm-3m, ferromagnetic in BLYP, unlike the real metal), hcp Hf (space group P6_3/mmc) and tetragonal In (space group I4/mmm)."]}}, {"method": "PBE", "program": "VASP 6.6.1", "values": {"formation energy": -0.68}, "magnetic_order": "none", "notes_on_the_results": {"notes": ["Its formation energy is from fcc Pd (space group Fm-3m, ferromagnetic in PBE, unlike the real metal), hcp Hf (space group P6_3/mmc) and tetragonal In (space group I4/mmm)."]}}, {"method": "PBE", "program": "our DFT code", "values": {"formation energy": -0.676}, "magnetic_order": "none", "vCPU_hours": 0.058, "longest_run": "Our DFT code, PBE relaxation (4 atoms, 14×14×14 k-mesh, 4 steps): 7 s on 4 vCPUs (AMD EPYC)"}, {"method": "PBEsol", "program": "our DFT code", "values": {"formation energy": -0.715}, "magnetic_order": "none", "vCPU_hours": 0.053, "longest_run": "Our DFT code, PBEsol single point (8 atoms, 256 k-points, spin-polarised, light settings): 7 s on 4 vCPUs (AMD EPYC)"}, {"method": "PBEsol", "program": "VASP 6.6.1", "values": {"formation energy": -0.723}, "magnetic_order": "none", "notes_on_the_results": {"notes": ["Its formation energy is from fcc Pd (space group Fm-3m, ferromagnetic in PBEsol, unlike the real metal), hcp Hf (space group P6_3/mmc) and tetragonal In (space group I4/mmm)."]}}, {"method": "revPBE", "program": "our DFT code", "values": {"formation energy": -0.659}, "magnetic_order": "none", "vCPU_hours": 0.061, "longest_run": "Our DFT code, revPBE single point (8 atoms, 256 k-points, spin-polarised, light settings): 8 s on 4 vCPUs (AMD EPYC)", "notes_on_the_results": {"notes": ["Its formation energy is from fcc Pd (space group Fm-3m, ferromagnetic in revPBE, unlike the real metal), hcp Hf (space group P6_3/mmc) and tetragonal In (space group I4/mmm)."]}}, {"method": "RPBE", "program": "our DFT code", "values": {"formation energy": -0.652}, "magnetic_order": "none", "vCPU_hours": 0.057, "longest_run": "Our DFT code, RPBE single point (8 atoms, 256 k-points, spin-polarised, light settings): 8 s on 4 vCPUs (AMD EPYC)", "notes_on_the_results": {"notes": ["Its formation energy is from fcc Pd (space group Fm-3m, ferromagnetic in RPBE, unlike the real metal), hcp Hf (space group P6_3/mmc) and tetragonal In (space group I4/mmm)."]}}], "GGAs with dispersion forces": [{"method": "BEEF-vdW", "program": "VASP 6.6.1", "values": {"formation energy": -0.641}, "magnetic_order": "none", "notes_on_the_results": {"notes": ["Its formation energy is from fcc Pd (space group Fm-3m, ferromagnetic in BEEF-vdW, unlike the real metal), hcp Hf (space group P6_3/mmc) and tetragonal In (space group I4/mmm)."]}}, {"method": "optB86b-vdW", "program": "VASP 6.6.1", "values": {"formation energy": -0.699}, "magnetic_order": "none", "notes_on_the_results": {"notes": ["Its formation energy is from fcc Pd (space group Fm-3m, ferromagnetic in optB86b-vdW, unlike the real metal), hcp Hf (space group P6_3/mmc) and tetragonal In (space group I4/mmm)."]}}, {"method": "optB88-vdW", "program": "VASP 6.6.1", "values": {"formation energy": -0.676}, "magnetic_order": "none", "notes_on_the_results": {"notes": ["Its formation energy is from fcc Pd (space group Fm-3m, ferromagnetic in optB88-vdW, unlike the real metal), hcp Hf (space group P6_3/mmc) and tetragonal In (space group I4/mmm)."]}}, {"method": "PBE+D3", "program": "our DFT code", "values": {"formation energy": -0.699}, "magnetic_order": "none", "vCPU_hours": 0.057, "longest_run": "Our DFT code, PBE+D3 relaxation (4 atoms, 15×15×15 k-mesh, 4 steps): 8 s on 4 vCPUs (AMD EPYC)", "notes_on_the_results": {"notes": ["Its formation energy is from fcc Pd (space group Fm-3m), hcp Hf (space group P6_3/mmc) and fcc In (space group Fm-3m, not its usual form)."]}}, {"method": "rev-vdW-DF2", "program": "VASP 6.6.1", "values": {"formation energy": -0.695}, "magnetic_order": "none", "notes_on_the_results": {"notes": ["Its formation energy is from fcc Pd (space group Fm-3m, ferromagnetic in rev-vdW-DF2, unlike the real metal), hcp Hf (space group P6_3/mmc) and tetragonal In (space group I4/mmm)."]}}, {"method": "revPBE+D3", "program": "our DFT code", "values": {"formation energy": -0.696}, "magnetic_order": "none", "vCPU_hours": 0.058, "longest_run": "Our DFT code, revPBE+D3 relaxation (4 atoms, 15×15×15 k-mesh, 3 steps): 7 s on 4 vCPUs (AMD EPYC)", "notes_on_the_results": {"notes": ["Its formation energy is from fcc Pd (space group Fm-3m), hcp Hf (space group P6_3/mmc) and fcc In (space group Fm-3m, not its usual form)."]}}, {"method": "rVV10", "program": "VASP 6.6.1", "values": {"formation energy": -0.641}, "magnetic_order": "none", "notes_on_the_results": {"notes": ["Its formation energy is from fcc Pd (space group Fm-3m, ferromagnetic in rVV10, unlike the real metal), hcp Hf (space group P6_3/mmc) and fcc In (space group Fm-3m, not its usual form)."]}}, {"method": "vdW-DF-cx", "program": "VASP 6.6.1", "values": {"formation energy": -0.714}, "magnetic_order": "none"}, {"method": "vdW-DF2", "program": "VASP 6.6.1", "values": {"formation energy": -0.545}, "magnetic_order": "none", "notes_on_the_results": {"notes": ["Its formation energy is from fcc Pd (space group Fm-3m, ferromagnetic in vdW-DF2, unlike the real metal), hcp Hf (space group P6_3/mmc) and tetragonal In (space group I4/mmm)."]}}, {"method": "vdW-DF3-opt2", "program": "VASP 6.6.1", "values": {"formation energy": -0.698}, "magnetic_order": "none", "notes_on_the_results": {"notes": ["Its formation energy is from fcc Pd (space group Fm-3m, ferromagnetic in vdW-DF3-opt2, unlike the real metal), hcp Hf (space group P6_3/mmc) and tetragonal In (space group I4/mmm)."]}}, {"method": "BEEF-vdW, with its ensemble's spread", "program": "VASP 6.6.1", "relaxed_again_from": "r²SCAN", "uncertainty_of_the_calculation": {"formation energy": 0.09}, "values": {"formation energy": -0.641}}], "meta-GGAs": [{"method": "LAK", "program": "VASP 6.6.1", "values": {"formation energy": -0.613}, "magnetic_order": "none", "notes_on_the_results": {"notes": ["Its formation energy is from fcc Pd (space group Fm-3m, ferromagnetic in LAK, unlike the real metal), hcp Hf (space group P6_3/mmc) and tetragonal In (space group I4/mmm)."]}}, {"method": "MS2", "program": "VASP 6.6.1", "values": {"formation energy": -0.702}, "magnetic_order": "none", "notes_on_the_results": {"notes": ["Its formation energy is from fcc Pd (space group Fm-3m, ferromagnetic in MS2, unlike the real metal), hcp Hf (space group P6_3/mmc) and tetragonal In (space group I4/mmm)."]}}, {"method": "revTPSS", "program": "VASP 6.6.1", "notes": ["In our tests this functional took one or more elements, which it isn't run on, to energies that seem too low by over 0.1 eV per atom. A compound could do the same."], "values": {"formation energy": -0.73}, "magnetic_order": "none", "notes_on_the_results": {"notes": ["Its formation energy is from fcc Pd (space group Fm-3m, ferromagnetic in revTPSS, unlike the real metal), hcp Hf (space group P6_3/mmc) and tetragonal In (space group I4/mmm)."]}}, {"method": "r²SCAN", "program": "our DFT code", "values": {"formation energy": -0.732, "cohesive energy": 4.97}, "magnetic_order": "none", "vCPU_hours": 0.13, "longest_run": "Our DFT code, r²SCAN relaxation (4 atoms, 15×15×15 k-mesh, 2 steps): 17 s on 4 vCPUs (AMD EPYC)", "notes_on_the_results": {"notes": ["Its formation energy is from fcc Pd (space group Fm-3m, ferromagnetic in r²SCAN, unlike the real metal; the moments lower it by about 10 meV per atom), hcp Hf (space group P6_3/mmc) and tetragonal In (space group I4/mmm)."]}}, {"method": "r²SCAN", "program": "VASP 6.6.1", "values": {"formation energy": -0.739, "cohesive energy": 4.99}, "magnetic_order": "none", "notes_on_the_results": {"notes": ["Its formation energy is from fcc Pd (space group Fm-3m, ferromagnetic in r²SCAN, unlike the real metal; the moments lower it by about 10 meV per atom), hcp Hf (space group P6_3/mmc) and tetragonal In (space group I4/mmm)."]}}, {"method": "r²SCAN", "program": "ABINIT 10.8.3", "values": {"formation energy": -0.734}, "magnetic_order": "none", "notes_on_the_results": {"notes": ["Its formation energy is from fcc Pd (space group Fm-3m, ferromagnetic in r²SCAN, unlike the real metal; the moments lower it by about 10 meV per atom), hcp Hf (space group P6_3/mmc) and fcc In (space group Fm-3m)."]}}, {"method": "r²SCAN+D3", "program": "our DFT code", "values": {"formation energy": -0.746}, "magnetic_order": "none", "vCPU_hours": 0.064, "longest_run": "Our DFT code, r²SCAN+D3 relaxation (4 atoms, 15×15×15 k-mesh, 3 steps): 9 s on 4 vCPUs (AMD EPYC)", "notes_on_the_results": {"notes": ["Its formation energy is from fcc Pd (space group Fm-3m, ferromagnetic in r²SCAN+D3, unlike the real metal; the moments lower it by about 10 meV per atom), hcp Hf (space group P6_3/mmc) and fcc In (space group Fm-3m, not its usual form)."]}}, {"method": "r²SCAN+D4", "program": "our DFT code", "values": {"formation energy": -0.736}, "magnetic_order": "none", "vCPU_hours": 0.072, "longest_run": "Our DFT code, r²SCAN+D4 relaxation (4 atoms, 15×15×15 k-mesh, 4 steps): 11 s on 4 vCPUs (AMD EPYC)", "notes_on_the_results": {"notes": ["Its formation energy is from fcc Pd (space group Fm-3m, ferromagnetic in r²SCAN+D4, unlike the real metal; the moments lower it by about 10 meV per atom), hcp Hf (space group P6_3/mmc) and fcc In (space group Fm-3m, not its usual form)."]}}, {"method": "r²SCAN+rVV10", "program": "our DFT code", "values": {"formation energy": -0.747, "cohesive energy": 5.3}, "magnetic_order": "none", "vCPU_hours": 0.093, "longest_run": "Our DFT code, r²SCAN+rVV10 single point (8 atoms, 256 k-points, spin-polarised, light settings): 10 s on 4 vCPUs (AMD EPYC)", "notes_on_the_results": {"notes": ["Its formation energy is from fcc Pd (space group Fm-3m, ferromagnetic in r²SCAN+rVV10, unlike the real metal; the moments lower it by about 10 meV per atom), hcp Hf (space group P6_3/mmc) and fcc In (space group Fm-3m)."]}}, {"method": "SCAN", "program": "VASP 6.6.1", "values": {"formation energy": -0.752}, "magnetic_order": "none", "notes_on_the_results": {"notes": ["Its formation energy is from fcc Pd (space group Fm-3m, ferromagnetic in SCAN, unlike the real metal), hcp Hf (space group P6_3/mmc) and tetragonal In (space group I4/mmm)."]}}, {"method": "r²SCAN+rVV10, corrected for spin–orbit coupling", "program": "our DFT code", "structure_from": "r²SCAN+rVV10", "spin_orbit_shift_from": {"formation energy": "r²SCAN+rVV10+SOC in our DFT code", "cohesive energy": "r²SCAN+rVV10+SOC in our DFT code"}, "values": {"formation energy": -0.746}, "vCPU_hours": 0.036, "longest_run": "Our DFT code, r²SCAN+rVV10+SOC single point with density of states (4 atoms, 2,000 k-points): 8 s on 16 vCPUs (AMD EPYC)", "notes_on_the_results": {"notes": ["Its formation energy is from fcc Pd (space group Fm-3m, ferromagnetic in r²SCAN+rVV10, unlike the real metal; the moments lower it by about 10 meV per atom), hcp Hf (space group P6_3/mmc) and fcc In (space group Fm-3m)."]}}, {"method": "r²SCAN, corrected for spin–orbit coupling", "program": "our DFT code", "structure_from": "r²SCAN", "spin_orbit_shift_from": {"formation energy": "r²SCAN+SOC in our DFT code", "cohesive energy": "r²SCAN+SOC in our DFT code"}, "values": {"formation energy": -0.731}, "vCPU_hours": 0.036, "longest_run": "Our DFT code, r²SCAN+SOC single point with density of states (4 atoms, 2,000 k-points): 8 s on 16 vCPUs (AMD EPYC)", "notes_on_the_results": {"notes": ["Its formation energy is from fcc Pd (space group Fm-3m, ferromagnetic in r²SCAN, unlike the real metal; the moments lower it by about 10 meV per atom), hcp Hf (space group P6_3/mmc) and tetragonal In (space group I4/mmm)."]}}], "hybrid functionals": [{"method": "B3LYP", "program": "our DFT code", "values": {"formation energy": -0.76}, "magnetic_order": "none", "vCPU_hours": 1.5, "longest_run": "Our DFT code, B3LYP single point (4 atoms, 7×7×7 k-mesh, spin-polarised): 1.8 min on 16 vCPUs (Intel Xeon)", "notes_on_the_results": {"notes": ["Its formation energy is from fcc Pd (space group Fm-3m, ferromagnetic in the lowest state that our search found in B3LYP, unlike the real metal), hcp Hf (space group P6_3/mmc) and tetragonal In (space group I4/mmm)."]}}, {"method": "HSE06", "program": "our DFT code", "values": {"formation energy": -0.836}, "magnetic_order": "none", "vCPU_hours": 1.4, "longest_run": "Our DFT code, HSE06 relaxation (4 atoms, 7×7×7 k-mesh, 4 steps): 95 s on 16 vCPUs (Intel Xeon)", "notes_on_the_results": {"notes": ["Its formation energy is from fcc Pd (space group Fm-3m, ferromagnetic in the lowest state that our search found in HSE06, unlike the real metal; the moments lower it by about 50 meV per atom), hcp Hf (space group P6_3/mmc) and tetragonal In (space group I4/mmm)."]}}, {"method": "HSE06", "program": "VASP 6.6.1", "values": {"formation energy": -0.828}, "magnetic_order": "ferromagnetic, too faint to trust", "notes_on_the_results": {"notes": ["Its formation energy is from fcc Pd (space group Fm-3m, ferromagnetic in the lowest state that our search found in HSE06, unlike the real metal; the moments lower it by about 50 meV per atom), hcp Hf (space group P6_3/mmc) and tetragonal In (space group I4/mmm)."]}}, {"method": "HSE06+D3", "program": "our DFT code", "values": {"formation energy": -0.889}, "magnetic_order": "none", "vCPU_hours": 1.1, "longest_run": "Our DFT code, HSE06+D3 relaxation (4 atoms, 7×7×7 k-mesh, 5 steps): 87 s on 16 vCPUs (AMD EPYC)", "notes_on_the_results": {"notes": ["Its formation energy is from fcc Pd (space group Fm-3m, ferromagnetic in the lowest state that our search found in HSE06+D3, unlike the real metal; the moments lower it by about 50 meV per atom), hcp Hf (space group P6_3/mmc) and fcc In (space group Fm-3m, not its usual form)."]}}, {"method": "HSEsol", "program": "our DFT code", "values": {"formation energy": -0.867}, "magnetic_order": "none", "vCPU_hours": 1.7, "longest_run": "Our DFT code, HSEsol relaxation (4 atoms, 7×7×7 k-mesh, 5 steps): 2.4 min on 16 vCPUs (Intel Xeon)", "notes_on_the_results": {"notes": ["Its formation energy is from fcc Pd (space group Fm-3m, ferromagnetic in the lowest state that our search found in HSEsol, unlike the real metal), hcp Hf (space group P6_3/mmc) and tetragonal In (space group I4/mmm)."]}}, {"method": "PBE0", "program": "our DFT code", "values": {"formation energy": -0.855}, "magnetic_order": "none", "vCPU_hours": 1.5, "longest_run": "Our DFT code, PBE0 relaxation (4 atoms, 7×7×7 k-mesh, 4 steps): 1.7 min on 16 vCPUs (Intel Xeon)", "notes_on_the_results": {"notes": ["Its formation energy is from fcc Pd (space group Fm-3m, ferromagnetic in the lowest state that our search found in PBE0, unlike the real metal), hcp Hf (space group P6_3/mmc) and tetragonal In (space group I4/mmm)."]}}, {"method": "r²SCAN0", "program": "our DFT code", "values": {"formation energy": -0.892}, "magnetic_order": "none", "vCPU_hours": 2.5, "longest_run": "Our DFT code, r²SCAN0 single point (4 atoms, 7×7×7 k-mesh, spin-polarised): 3.4 min on 16 vCPUs (Intel Xeon)", "notes_on_the_results": {"notes": ["Its formation energy is from fcc Pd (space group Fm-3m, ferromagnetic in the lowest state that our search found in r²SCAN0, unlike the real metal), hcp Hf (space group P6_3/mmc) and tetragonal In (space group I4/mmm)."]}}, {"method": "r²SCANh", "program": "our DFT code", "values": {"formation energy": -0.799}, "magnetic_order": "none", "vCPU_hours": 1.1, "longest_run": "Our DFT code, r²SCANh relaxation (4 atoms, 7×7×7 k-mesh, 4 steps): 79 s on 16 vCPUs (AMD EPYC)", "notes_on_the_results": {"notes": ["Its formation energy is from fcc Pd (space group Fm-3m, ferromagnetic in the lowest state that our search found in r²SCANh, unlike the real metal), hcp Hf (space group P6_3/mmc) and tetragonal In (space group I4/mmm)."]}}, {"method": "HSE06, corrected for spin–orbit coupling", "program": "our DFT code", "structure_from": "HSE06", "spin_orbit_shift_from": {"formation energy": "r²SCAN+SOC in our DFT code"}, "values": {"formation energy": -0.835}, "vCPU_hours": 0.089, "longest_run": "Our DFT code, r²SCAN+SOC single point with density of states (4 atoms, 2,000 k-points): 20 s on 16 vCPUs (Intel Xeon)", "notes_on_the_results": {"notes": ["Its formation energy is from fcc Pd (space group Fm-3m, ferromagnetic in the lowest state that our search found in HSE06, unlike the real metal; the moments lower it by about 50 meV per atom), hcp Hf (space group P6_3/mmc) and tetragonal In (space group I4/mmm)."]}}], "the RPA": [{"method": "RPA", "program": "VASP 6.6.1", "structure_from": "r²SCAN", "qualified_as": {"formation energy": "from fcc In"}, "uncertainty_of_the_calculation": {"formation energy": 0.03, "cohesive energy": 0.1}, "notes": ["The RPA's orbitals, r²SCAN's and not PBEsol's, were chosen here partly because they matched measured energies and volumes slightly better, in tests that may have included this crystal."], "values": {"formation energy": -0.75, "cohesive energy": 4.74}}]}, "without_a_value": [{"methods": ["r²SCAN-L in VASP"], "why": "Our set-up doesn't run it."}, {"methods": ["OFR2 in VASP"], "why": "Our set-up doesn't run it."}, {"methods": ["AFQMC on cohesion, on r²SCAN in our DFT code"], "why": "Our set-up doesn't run it: This set-up of AFQMC has no energy for a free atom of Pd."}, {"methods": ["diffusion Monte Carlo on cohesion, on r²SCAN in our DFT code"], "why": "Our set-up doesn't run it: This tool has no energy for a free atom of Hf."}]}